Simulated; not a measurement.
{"formula": "PdSb2O6", "space_group": "P-31m", "property": "electric field gradients and quadrupole couplings", "method": {"name": "r²SCAN", "program": "dft", "known_error": "In our tests on 74 crystals, none a known magnet or with a U, 83 quadrupole couplings lay typically 10% from the measured ones, but small ones can be far off, and in four salts with nearly degenerate d orbitals Fe's Mössbauer splittings were mostly 1.6 to 3 times too large."}, "notes": ["The gradients are for atoms at rest. Vzz is the tensor's principal value of largest size. A coupling is the size of eQVzz/h, for the isotope's tabulated quadrupole moment Q (Stone, IAEA, INDC(NDS)-0833, 2021).", "Spin–orbit coupling is left out, which can move the gradients at and beside Sb. In our tests it moved some heavy elements' by next to nothing, and Bi's in Bi₂Se₃ by over half.", "The gradients are those of the magnetic state, whose order, uneven filling of the orbitals or slight distortion can give a site a gradient or an asymmetry that the structure's symmetry forbids. Where it makes a site's atoms differ, the largest is given. An NQR line leaves out the hyperfine field of that order, which would split it.", "The remaining notes are on the crystal's structure and ground state.", "r²SCAN can choose the wrong magnetic order, or give one to a crystal that really has none."], "caution": "The crystal's structure or ground state is in some doubt; see the notes after the results.", "structure": {"cell": {"a": 5.254, "c": 4.631}, "sites": [["Pd", "1a", 0, 0, 0], ["Sb", "2d", "1/3", "2/3", 0.5], ["O", "6k", 0.3616, 0, 0.2691]], "relaxed_in": "r²SCAN", "starting_structure": "a calculated one, made by putting other elements into a structure from the Materials Project or the Crystallography Open Database and relaxing it with the learned potential PET-OMat"}, "values": {"sites": {"Pd": {"Vzz_1e21_V_per_m2": null}, "Sb": {"Vzz_1e21_V_per_m2": 6.44, "asymmetry": 0.0, "Vzz_axis": "along c", "isotope": "121Sb", "quadrupole_coupling_size_MHz": 84.6, "highest_NQR_line_MHz": 25.4}, "O": {"Vzz_1e21_V_per_m2": -11.7, "asymmetry": 0.23, "isotope": "17O", "quadrupole_coupling_size_MHz": 7.22, "highest_NQR_line_MHz": 2.14}}}, "ground_state": {"method": "r²SCAN", "program": "dft", "energy_above_hull_meV_per_atom": 15, "magnetic_order": "antiferromagnetic"}, "notes_on_the_results": {"notes": ["In 10²¹ V/m², Vzz comes out as −1.05 (asymmetry 0.00) at Pd. That isn't given as a value, since it's what is left of large parts that cancel, on which our codes have disagreed.", "By Löwdin's projections, Sb's p orbital along the axis of Vzz holds 0.58 electrons, and the two across it 0.59 each on average. These counts move charge from anions to cations, so they compare only between sites with like neighbours, and to about 0.03 electron. In our tests an imbalance of under 0.2 electron followed the gradient poorly.", "The remaining notes are on the crystal's structure and ground state.", "The crystal lies 15 meV per atom above another structure of this formula, one built by analogy with a form of NiSb₂O₆, in space group P4_2/mnm.", "Without a U, the gap in r²SCAN of a compound with moments on an open d shell can be several times too narrow."]}, "run_times": {"this_property": ["r²SCAN single point with electric field gradients (18 atoms, 196 k-points, spin-polarised): 10 s on 16 vCPUs (AMD EPYC).", "r²SCAN single point (18 atoms, 196 k-points, spin-polarised): 13 s on 16 vCPUs (AMD EPYC).", "Together these used 6.1 vCPU-minutes."]}}